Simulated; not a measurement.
{"formula": "C3H6ClNO", "space_group": "P2_1/c", "property": "band gap", "method": {"name": "HSE06, without phonons or spin–orbit coupling, but for the values that name the coupling", "program": "dft", "known_error": "In our tests on crystals of molecules or rare-gas atoms, HSE06's gap was 2 to 4.6 eV narrower than our G₀W₀'s and 3.8 narrower than one measured band gap, though 0.3 above one edge of absorption."}, "notes": ["Coordinates of k are in the reciprocal axes of the conventional cell."], "caution": "The crystal's structure or ground state is in some doubt; see the notes after the results.", "values": {"band_gap_eV": 6.49, "gap_type": "indirect", "valence_top_at": "zone-boundary point k = (0.5, 0.5, −0.5)", "conduction_bottom_at": "zone-boundary point k = (0.5, 0, 0)", "least_direct_gap_eV": 6.54, "least_direct_gap_at": "zone-boundary point k = (0.5, 0, 0)", "band_gap_with_spin_orbit_eV": 6.49}, "structure": {"cell": {"a": 6.554, "b": 8.093, "c": 9.057, "beta": 102.72}, "sites": [["C", "4e", 0.0297, 0.1316, 0.3016], ["C", "4e", 0.2402, 0.1156, 0.4091], ["C", "4e", 0.3495, 0.2196, 0.9409], ["H", "4e", 0.0491, 0.5134, 0.2232], ["H", "4e", 0.0406, 0.1916, 0.1962], ["H", "4e", 0.2266, 0.0548, 0.5141], ["H", "4e", 0.337, 0.0356, 0.3542], ["H", "4e", 0.4141, 0.2632, 0.1686], ["H", "4e", 0.4875, 0.5763, 0.3874], ["O", "4e", 0.3595, 0.1238, 0.8344], ["N", "4e", 0.4336, 0.1852, 0.0843], ["Cl", "4e", 0.1437, 0.7404, 0.6162]], "relaxed_in": "r²SCAN+rVV10", "starting_structure": "a measured one from the Crystallography Open Database"}, "ground_state": {"method": "r²SCAN+rVV10", "program": "dft", "energy_above_hull_meV_per_atom": 199, "band_gap_eV": 5.24, "magnetic_order": "none"}, "notes_on_the_results": {"notes": ["Spin–orbit coupling doesn't change the gap in r²SCAN on this structure, and so is taken not to change HSE06's.", "The remaining notes are on the crystal's structure and ground state.", "Its volume ends 7% smaller than in the measured structure from which it began. The calculation leaves out thermal and zero-point expansion.", "Learned potentials relaxed some other structures of this formula and put them higher, and DFT didn't calculate them, so one may still be lower."]}, "run_times": {"this_property": ["HSE06 single point with band energies (48 atoms, 12 k-points, bands at 8 k-points): 23 s on 16 vCPUs (AMD EPYC).", "r²SCAN single point, 2 runs (48 atoms): 6 s (24 k-points) and 10 s (90 k-points) on 16 vCPUs (AMD EPYC).", "r²SCAN single point with band energies, 2 runs (48 atoms, 24 k-points): 10 s (bands at 49 k-points) and 11 s (bands at 71 k-points) on 16 vCPUs (AMD EPYC).", "r²SCAN+SOC single point with band energies (48 atoms, 24 k-points, with a search for the band edges over many further k-points): 16 s on 16 vCPUs (AMD EPYC).", "Together these used 20 vCPU-minutes.", "Of these, the runs added for a study of the band edges with spin–orbit coupling (methods run: r²SCAN, r²SCAN+SOC) used 14 vCPU-minutes.", "A calculation may also rest on runs that weren't added for it."]}}